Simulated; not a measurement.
{"formula": "Ti3CrCo2", "space_group": "Cmmm", "property": "magnetic moments under pressure", "method": {"name": "r²SCAN, from cells of slightly less and more volume with the shape and atoms relaxed, at 0 K", "program": "dft", "known_error": "In our tests of r²SCAN on three strongly magnetic metals, the net moment's fall with pressure was within 12% of the measured one in two of them, but three times too small in YFe₂, and in 29 crystals whose d ln m/d ln V was 1 or more, another meta-GGA found no magnetic order in half, and typically differed by a factor of two in the rest."}, "notes": ["The remaining notes are on the crystal's structure and ground state.", "r²SCAN puts the magnetic metals Cr, Fe and Co too low in energy beside many of their compounds, so one that has been made can seem unstable, most of all where that element is among its competing phases.", "r²SCAN can give a metal moments that are too large, or that the real one lacks, and can choose the wrong order."], "structure": {"cell": {"a": 4.271, "b": 12.812, "c": 2.973}, "sites": [["Ti", "2a", 0, 0, 0], ["Ti", "4i", 0, 0.3323, 0], ["Cr", "2c", 0.5, 0, 0.5], ["Co", "4j", 0, 0.1662, 0.5]], "relaxed_in": "r²SCAN", "starting_structure": "a calculated one from the Alexandria database"}, "values": {"log_moment_slope_with_log_volume": 3.27, "hydrostatic_bulk_modulus_GPa": 133}, "ground_state": {"method": "r²SCAN", "program": "dft", "energy_above_hull_meV_per_atom": 52, "magnetic_order": "ferromagnetic"}, "notes_on_the_results": {"notes": ["With 2% less and more volume (steps of 0.02 in ln V), and the shape and atoms relaxed, in the same magnetic order, the pressure changes by +2.76 and −2.56 GPa, which is a bulk modulus of 133 GPa. Each 1% of volume changes a by 0.32%, b by 0.38% and c by 0.30%.", "The integral of the spin density's size, which is 1.08 μB per atom, changes by −6.79% when squeezed and by +6.28% when stretched, so d ln m/d ln V is 3.27. The net moment changes by −0.179 and +0.159 μB per formula unit."]}, "run_times": {"this_property": ["r²SCAN relaxation in a fixed cell, 8 runs (6 atoms, 1,080 k-points, spin-polarised): from 15 s (1 step) to 24 s (3 steps) on 16 vCPUs (AMD EPYC), summing to 2.6 min."]}}